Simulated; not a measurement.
{"formula": "LaW4O12", "space_group": "Im-3m", "property": "relaxed structure and formation energy", "method": {"name": "r²SCAN+U (U = 3 eV on W)", "program": "dft", "known_error": "On oxides and halides with a U in our tests, it missed measured formation enthalpies by 0.03 eV per atom and volumes by 1% on average. Its competing phases and elements may have used any of our builds. Put on one zero, their energies agreed within 0.13 meV per atom in nine of ten, but about one magnetic run in fifty ended in another state."}, "notes": ["A learned potential took the relaxation's first steps, and DFT finished it. No distortion of lower symmetry was looked for, except any that an order of spins or orbitals brings, so the crystal may be unstable against one.", "The values with spin–orbit coupling rest on a further run, with no atom moved and the spins started along c. All the others leave it out.", "The hull is built from a list of measured and predicted phases of these elements, in the same method. Most of those were relaxed by a learned potential and then loosely by DFT, which in a few left the potential's cell as it was.", "The energies of the metals with a U, and of O₂, F₂ and Cl₂, each have a shift that is fitted to measured formation enthalpies.", "The states at the Fermi level are averaged over about 0.1 eV.", "The formation energy is relative to double hcp La, W's fitted energy and O₂'s fitted energy.", "Our list of phases has no other structure of this formula, so none was compared.", "The formation energy isn't corrected for spin–orbit coupling.", "r²SCAN+U can choose the wrong magnetic order, or give one to a crystal that really has none."], "caution": "Some of these results are doubtful; see the notes after them.", "structure": {"cell": {"a": 7.715}, "sites": [["La", "2a", 0, 0, 0], ["W", "8c", 0.25, 0.25, 0.25], ["O", "24h", 0, 0.2444, 0.2444]], "relaxed_in": "r²SCAN+U (U = 3 eV on W)", "before_relaxation": {"source": "a calculated one from the Alexandria database", "space_group": "Im-3m", "cell": {"a": 7.843}, "sites": [["La", "2a", 0, 0, 0], ["W", "8c", 0.25, 0.25, 0.25], ["O", "24h", 0, 0.2437, 0.2437]]}}, "values": {"formation_energy_eV_per_atom": -2.425, "energy_above_hull_meV_per_atom": 32, "band_gap_eV": 0.0, "states_at_fermi_level_per_eV_per_atom": 0.2, "unenhanced_sommerfeld_coefficient_mJ_per_K2_per_mol_of_atoms": 0.48, "density_g_per_cm3": 7.71, "volume_Å3_per_atom": 13.5, "magnetic_order": "ferromagnetic", "kind_of_order_is_decided_in_this_method": false, "net_moment_μB_per_formula_unit": 0.63, "band_gap_with_spin_orbit_eV": 0.0, "dimensions_of_bonding": 3, "is_polar": false, "nearest_neighbours_Å": {"W–O": 1.93, "La–O": 2.67}, "neighbours": {"La": "12 O at 2.67 Å [LaO₁₂ cuboctahedron]", "W": "6 O at 1.93 Å [WO₆ octahedron]", "O": "2 W at 1.93 Å (176° apart) and 1 La at 2.67 Å"}, "shortest_distances_of_other_pairs_Å": {"La–W": 3.34, "W–W": 3.86}, "lowest_mixture_of_other_formulas": [{"formula": "W17O47", "space_group": "P2/m", "share_of_atoms": 0.434, "formation_energy_eV_per_atom": -2.182, "structure_is_from": "the Materials Project"}, {"formula": "La2W2O9", "space_group": "P-1", "share_of_atoms": 0.382, "formation_energy_eV_per_atom": -2.993, "structure_is_from": "the Materials Project"}, {"formula": "WO2", "space_group": "P4_2/mnm", "share_of_atoms": 0.183, "formation_energy_eV_per_atom": -1.988, "structure_is_from": "the Materials Project"}], "energy_above_that_mixture_meV_per_atom": 32}, "notes_on_the_results": {"notes": ["Through its 12 O, La shares faces with 8 W. Through its 6 O, W shares faces with 2 La, and corners with 6 W (W–O–W 176°).", "The magnetic order is undecided, since the lowest states are too close to rank with confidence.", "Occupations of the d shells' natural orbitals, out of 1 for each spin, with U = 3 eV on W: W, majority 0.45, 0.41 × 2, 0.36 × 2 and minority 0.39, 0.35 × 2, 0.34 × 2.", "Its states at the Fermi level have no value with spin–orbit coupling, since the ground state and the further runs with it and without it don't all have the same net moment, which may or may not be the coupling's doing.", "The crystal comes out as a metal with its U, which suits insulators: a U favours moments, and an order of charges or orbitals that would open a gap can be missed."]}, "run_times": {"relaxation_and_ground_state": ["The learned potential PET-MAD, first guess at the structure, which DFT may not use (17 atoms): 11 s on 4 vCPUs (AMD EPYC).", "r²SCAN+U single point, 5 runs: from 8 s (17 atoms, 5×5×5 k-mesh, light settings) to 26 s (34 atoms, 54 k-points, spin-polarised, light settings) on 4 vCPUs (AMD EPYC), summing to 71 s.", "r²SCAN+U single point, 4 runs: from 10 s (17 atoms, 10×10×10 k-mesh) to 16 s (17 atoms, 10×10×10 k-mesh, spin-polarised) on 16 vCPUs (AMD EPYC), summing to 51 s.", "r²SCAN+U relaxation (17 atoms, 6×6×6 k-mesh, 4 steps): 8 s on 16 vCPUs (AMD EPYC).", "r²SCAN+U single point with band energies (17 atoms, 10×10×10 k-mesh, bands at 50 k-points, spin-polarised): 21 s on 16 vCPUs (AMD EPYC).", "r²SCAN+U single point with density of states (17 atoms, 5×5×5 k-mesh, 10×10×10 k-mesh for the density of states, spin-polarised): 11 s on 16 vCPUs (AMD EPYC).", "r²SCAN+U+SOC single point with density of states (17 atoms, 5×5×5 k-mesh, 10×10×10 k-mesh for the density of states): 57 s on 16 vCPUs (AMD EPYC).", "Together these used 45 vCPU-minutes."]}}